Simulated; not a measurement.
{"formula": "SrAg2SeS", "space_group": "I4cm", "property": "refractive index and optical absorption", "method": {"name": "r²SCAN+rVV10 by independent particles, moved to HSE06's gap, without excitons, local fields, phonons or spin–orbit coupling", "program": "dft", "known_error": "In our tests on 54 crystals with direct gaps over 1.2 eV, it missed the refractive index measured below the gap by 3% on average, while Abbe numbers were about a quarter too high, and absorption near the edge was often only half the measured."}, "notes": ["The onsets share the error of HSE06's gap. In our tests on 80 compounds of Cu or Ag, HSE06 missed the measured gap by 0.35 eV on average, and was usually too narrow.", "The remaining notes are on the crystal's structure and ground state.", "r²SCAN+rVV10 puts Cu's and Ag's filled d levels too high, so such a compound's gap is typically 0.6 to 1.1 eV too narrow, and can close."], "caution": "Some of these results are doubtful; see the notes after them.", "structure": {"cell": {"a": 6.038, "c": 13.814}, "sites": [["Ag", "8c", 0.1653, 0.6653, 0], ["Sr", "4a", 0, 0, 0.189], ["Se", "4a", 0, 0, 0.4047], ["S", "4b", 0.5, 0, 0.1577]], "relaxed_in": "r²SCAN+rVV10", "starting_structure": "a calculated one from the Alexandria database"}, "values": {"refractive_index_at_long_wavelengths": 2.44, "electronic_permittivity": 5.97, "refractive_index_at_589_nm": 2.68, "birefringence_at_long_wavelengths": 0.004, "birefringence_at_589_nm": 0.001, "abbe_number": null, "onset_of_direct_absorption_at_1_per_μm_eV": 1.87, "onset_above_band_gap_eV": 0.08, "onset_of_direct_absorption_at_10_per_μm_eV": 3.16, "direct_absorption_at_589_nm_per_μm": 2.4, "efficiency_of_an_ideal_solar_cell_0.5_μm_thick_by_direct_absorption_percent": 23.4}, "ground_state": {"method": "r²SCAN+rVV10", "program": "dft", "energy_above_hull_meV_per_atom": 126, "magnetic_order": "none"}, "notes_on_the_results": {"notes": ["Every transition is moved up by 0.57 eV, which makes the least direct gap 1.83 eV, as in HSE06. The band gap in HSE06 is 1.79 eV, and without phonons nothing is absorbed between the two.", "The transition across r²SCAN+rVV10's least direct gap, at Γ, is allowed: its Kane energy 2|p|²/m is 2.24 eV, as a mean over polarisations (3.4 across c and 0.00 along c). That is summed over the 2 transitions within about 0.03 eV of the lowest.", "Some polarisation reaches 1 per μm at 1.85 eV, and at 2.37 eV all of them do, a spread of 0.52 eV. By axis, it is first reached at 1.85 eV across c and 2.37 eV along c.", "Up to 9 eV, the mean ε₂, smoothed by 0.1 eV, has a peak of 8.7 at 5.2 eV.", "Light of 589 nm lies above the direct gap, so the index there is the real part of a complex one, which we haven't tested and which can change fast with the wavelength. The mean index rises by 0.0630 from 656 to 486 nm, for an Abbe number of 26.7, which doesn't count, since the crystal absorbs at or near those wavelengths.", "Sunlight (AM1.5G) offers 19.8 mA/cm² above the band gap of 1.79 eV, of which a film 500 nm thick on a mirror, with no reflection at its front, absorbs 17.0. With only the radiative loss of a perfect absorber with that gap, a film's efficiency would be 23.4%."]}, "run_times": {"this_property": ["HSE06 single point with band energies (10 atoms, 75 k-points, bands at 4 k-points): 36 s on 16 vCPUs (AMD EPYC).", "r²SCAN+rVV10 single point with independent-particle optics (10 atoms, 75 k-points, 127 bands, k·p interpolation between the k-points): 1.8 min on 4 vCPUs (Intel Xeon).", "r²SCAN+rVV10 single point with independent-particle optics (10 atoms, 75 k-points, 1 k-point for the optics, 26 empty bands): 66 s on 4 vCPUs (Intel Xeon).", "Together these used 21 vCPU-minutes."]}}